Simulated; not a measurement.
{"material": "amorphous SiO₂/largely crystalline HfO₂ with an oxide layer of Ce, at 10.9×10¹⁴ cations/cm²", "family": "thinner and thicker dipole layers between amorphous silica and largely crystalline hafnia", "design": {"dopant": "Ce", "codopant": null, "share": 50, "cations": 12}, "added_cations_1e14_per_cm2": {"Ce": 10.88}, "method": "Learned potentials made this structure. NEP89 quenched the two films, and PET-MAD relaxed them, and then, with every mass set to 25 u, melted the middle of the stack at 5000 K, held it at 3200 K for 4.5 ps, cooled it to 1400 K in 9 ps and then to 100 K, and relaxed it. r²SCAN at 500 eV (PAW, Γ point, dipole correction) then relaxed it for up to 12 steps, towards 0.12 eV/Å. Atoms tagged 0 stayed where the potentials put them, and those tagged 2 moved as one body. The undoped stacks' and crystalline oxides' values were calculated beforehand in the DFT code, with the same PAW files. A threshold shift is the vacuum step of a blank, which is the same stack with a layer of HfO₂, less this stack's. The blank's layer has as many cations as this one. What HSE06 adds to the blank is taken from a blank with eight. No cell was tested for whether bonds still join the silica to the hafnia.", "check_against_measurements": "At this dose the method failed its check. With La, Al and Y, mean shifts from the blank were 0.37 V off, where predicting no shift gives 0.29, though the three came out in the measured order. From the stack with no layer, which wasn't the check's zero, they were 0.20 V off. The measured values were interpolated or scaled from other doses, and the other elements and quantities are unchecked at this one. No measured shift was compared for Ce.", "limits": "There is no silicon channel, gate metal or fixed charge, and the layer was put at the interface by hand. The potentials have no explicit long-range electrostatics. PET-MAD's energies favour large dipoles more than r²SCAN's do, so it probably exaggerates differences between layers. The slab's free faces can set its gap. The melt's height is fixed by an assumed volume for each oxide, which the added thickness mostly repeats.", "note": "This is one small glass. Its step scatters from glass to glass by 0.6 to 1.2 V, depending on the layer, so only the mean of many is a prediction. A state's shares are as the DFT code divides it among the atoms, and another division would give other shares.", "zero_of_the_shifts": "The blank only adds HfO₂ to HfO₂, which should shift nothing, yet its vacuum step lies 0.41 ± 0.05 V from that of the stack with no layer, for an unknown cause. So the zero of these shifts is unsure by about that much, and those from the blank were mostly more negative than the measured ones.", "threshold_shift_of_all_cells_V": {"mean": -0.742, "standard_error": 0.063, "cells": 125, "mean_from_the_stack_with_no_layer": -0.341}, "r2SCAN": {"vacuum_step_hafnia_less_silica_eV": -0.734, "slab_gap_eV": 0.895, "highest_filled_state_shares": {"O": 0.95, "Si": 0.0, "Hf": 0.04, "Ce": 0.0}, "lowest_empty_state_shares": {"O": 0.04, "Si": 0.0, "Hf": 0.0, "Ce": 0.96}, "threshold_shift_V": -0.335, "largest_force_left_eV_per_angstrom": 0.124, "dopants": {"Ce": {"effective_coordination_number": 5.12, "oxygen_bond_angstrom": 2.248, "share_of_its_oxygens_on_Si": 0.39, "share_of_its_oxygens_on_Hf": 0.65}}, "Si_O_Si_bridges": 41, "oxygens_on_one_Si": 15, "O_O_bonds": 0}, "HSE06_on_that_structure": {"vacuum_step_hafnia_less_silica_eV": -0.784, "slab_gap_eV": 2.202}, "structure_from_the_learned_potentials": {"cell_angstrom": [10.5, 10.5, 31.0], "elements": "O O Si O Si O Si O O O O Si O Si O O Si O O O O O O Si O O O O Si O O O Si Si Si O O Si O O Si O Si O O Si Si O O Si O Si Si O Si Si O O O O O O O O O O O Si O O Si Si O O Hf Hf O O O Hf Hf O O O O Hf Hf O Hf O Hf Hf O O O O O O O Hf Hf O O O O O O O O O Hf Hf O O O Hf Hf O O Hf O Hf O O O O Hf O Hf Hf O Hf Hf O O O O O Hf O Hf O O O O Ce Ce O O Ce O Ce O O O O Ce O Ce Ce Ce O Ce O O O O O Ce Ce O O O Ce O O O O O O", "tags": "000011001110110101010000001100001000010110110011101011110100011001001010111221221112122122212111212211112111122112121222212221112221122212121221111111111111111111111111111111111111", "positions_angstrom": [[2.664, 7.051, 7.576], [5.564, 3.476, 8.048], [6.219, 0.589, 7.078], [2.446, 10.055, 8.988], [4.364, 2.244, 11.622], [7.394, 10.389, 10.687], [6.163, 3.412, 6.547], [1.375, 8.033, 5.543], [10.005, 7.92, 12.289], [6.798, 6.916, 10.258], [2.05, 9.784, 12.85], [8.824, 4.387, 7.365], [7.871, 6.658, 21.383], [10.316, 2.443, 11.306], [7.292, 1.156, 8.19], [2.199, 4.25, 12.53], [5.41, 6.345, 6.054], [3.74, 7.148, 9.926], [6.736, 7.254, 5.744], [9.376, 10.201, 9.063], [0.376, 8.959, 7.795], [8.032, 5.595, 8.045], [9.531, 3.603, 8.605], [0.558, 3.048, 8.627], [3.46, 4.846, 8.626], [6.916, 9.828, 6.343], [4.797, 4.119, 16.989], [7.349, 8.435, 12.619], [0.179, 8.973, 6.196], [4.008, 6.889, 5.36], [3.392, 2.081, 8.648], [5.607, 4.732, 5.73], [1.908, 0.904, 12.914], [7.649, 8.38, 6.535], [3.836, 6.4, 8.503], [9.908, 4.815, 6.225], [5.872, 1.86, 6.081], [3.277, 7.598, 14.515], [5.21, 6.528, 7.652], [0.916, 8.065, 9.981], [10.439, 7.159, 10.929], [7.77, 8.082, 8.145], [6.342, 7.564, 11.693], [9.28, 6.73, 9.935], [9.162, 8.438, 5.898], [3.307, 0.58, 8.025], [7.917, 6.814, 9.111], [4.245, 6.427, 15.09], [8.288, 0.576, 17.586], [0.934, 4.253, 6.119], [0.394, 1.483, 12.536], [4.21, 3.451, 8.911], [8.239, 0.715, 9.514], [5.62, 6.342, 12.446], [0.503, 9.643, 9.264], [5.954, 10.364, 11.473], [0.987, 2.714, 5.498], [4.415, 3.484, 10.545], [1.383, 4.032, 7.648], [1.86, 5.415, 5.486], [4.829, 0.07, 7.774], [0.931, 2.808, 10.163], [4.806, 2.93, 13.026], [2.594, 0.757, 6.57], [7.766, 3.491, 6.566], [0.628, 10.298, 10.75], [0.278, 0.039, 5.69], [2.464, 6.873, 5.956], [5.77, 0.227, 13.008], [0.528, 1.597, 7.879], [0.694, 4.841, 12.62], [1.073, 1.298, 6.349], [3.43, 0.42, 16.683], [10.075, 5.959, 19.546], [9.342, 0.511, 15.783], [2.532, 8.701, 25.22], [1.062, 8.704, 23.826], [7.19, 7.03, 18.341], [9.032, 8.712, 23.619], [2.534, 1.699, 25.219], [7.755, 8.978, 17.888], [5.236, 10.499, 22.018], [3.427, 2.559, 20.464], [1.386, 10.452, 25.64], [0.433, 5.891, 16.937], [2.533, 5.197, 25.217], [10.45, 3.45, 24.104], [7.963, 4.124, 20.625], [7.786, 5.202, 25.204], [3.831, 6.95, 25.59], [5.196, 6.951, 24.114], [5.37, 1.624, 20.753], [3.83, 10.45, 25.595], [5.286, 3.548, 21.959], [8.354, 0.498, 13.925], [3.889, 9.07, 14.837], [9.033, 1.701, 23.622], [9.529, 3.786, 17.853], [1.065, 5.2, 23.821], [5.194, 10.451, 24.116], [3.722, 3.883, 18.78], [9.971, 2.384, 15.484], [5.434, 10.476, 19.498], [2.218, 1.172, 14.488], [3.778, 8.705, 23.634], [0.304, 8.825, 19.888], [2.382, 4.952, 20.278], [10.428, 3.487, 21.944], [5.224, 5.263, 19.555], [6.308, 8.702, 23.82], [5.197, 3.45, 24.113], [6.266, 5.225, 21.202], [10.192, 1.469, 19.724], [6.31, 1.699, 23.827], [3.183, 5.859, 17.967], [10.451, 6.951, 24.102], [8.889, 5.829, 17.801], [9.083, 6.954, 25.572], [6.64, 10.449, 25.638], [7.785, 8.702, 25.205], [9.036, 5.203, 23.619], [9.37, 8.583, 21.304], [1.386, 3.451, 25.64], [9.081, 10.454, 25.582], [3.782, 1.698, 23.633], [4.178, 8.117, 19.519], [9.434, 5.336, 21.321], [9.49, 7.943, 17.532], [7.788, 1.7, 25.21], [10.448, 10.454, 24.107], [3.83, 3.447, 25.589], [0.846, 0.02, 18.932], [9.259, 1.758, 21.418], [6.31, 5.202, 23.819], [6.641, 3.455, 25.635], [1.388, 6.948, 25.635], [10.444, 6.985, 22.02], [9.081, 3.453, 25.575], [1.98, 9.872, 15.635], [3.782, 5.197, 23.633], [4.009, 9.745, 18.268], [1.064, 1.702, 23.825], [6.642, 6.953, 25.633], [8.063, 9.193, 15.805], [10.02, 3.805, 12.108], [7.759, 2.722, 18.429], [1.577, 6.944, 18.705], [1.786, 7.808, 15.171], [5.75, 8.935, 17.162], [4.018, 2.382, 15.709], [7.421, 1.598, 20.756], [5.65, 8.669, 20.927], [5.154, 1.082, 10.762], [8.978, 1.79, 10.591], [7.891, 9.09, 20.046], [0.574, 0.251, 16.944], [6.149, 9.862, 14.919], [9.947, 10.439, 21.976], [9.99, 7.303, 15.187], [4.047, 5.053, 13.142], [5.434, 6.127, 17.364], [2.841, 3.908, 15.008], [2.604, 3.812, 21.875], [0.013, 9.688, 14.687], [5.878, 1.247, 15.694], [5.234, 6.807, 21.997], [8.49, 6.155, 15.786], [3.068, 7.235, 12.924], [2.848, 8.704, 11.11], [9.339, 9.955, 12.496], [7.192, 4.621, 17.671], [5.549, 2.624, 18.987], [2.391, 3.023, 17.533], [0.78, 3.808, 16.159], [5.288, 8.867, 11.22], [2.665, 0.247, 19.428], [2.923, 1.538, 11.845], [2.174, 8.79, 17.632], [0.318, 5.376, 14.1], [0.804, 5.924, 11.407]]}, "structure_after_r2SCAN": {"cell_angstrom": [10.5, 10.5, 31.0], "elements": "O O Si O Si O Si O O O O Si O Si O O Si O O O O O O Si O O O O Si O O O Si Si Si O O Si O O Si O Si O O Si Si O O Si O Si Si O Si Si O O O O O O O O O O O Si O O Si Si O O Hf Hf O O O Hf Hf O O O O Hf Hf O Hf O Hf Hf O O O O O O O Hf Hf O O O O O O O O O Hf Hf O O O Hf Hf O O Hf O Hf O O O O Hf O Hf Hf O Hf Hf O O O O O Hf O Hf O O O O Ce Ce O O Ce O Ce O O O O Ce O Ce Ce Ce O Ce O O O O O Ce Ce O O O Ce O O O O O O", "tags": "000011001110110101010000001100001000010110110011101011110100011001001010111221221112122122212111212211112111122112121222212221112221122212121221111111111111111111111111111111111111", "positions_angstrom": [[2.664, 7.051, 7.576], [5.564, 3.476, 8.048], [6.219, 0.589, 7.078], [2.446, 10.055, 8.988], [4.406, 2.223, 11.574], [7.397, 10.358, 10.599], [6.163, 3.412, 6.547], [1.375, 8.033, 5.543], [10.334, 7.835, 12.275], [6.691, 6.817, 10.148], [2.335, 9.89, 12.936], [8.824, 4.387, 7.365], [8.088, 6.812, 21.062], [10.299, 2.419, 11.281], [7.292, 1.156, 8.19], [2.261, 4.149, 12.312], [5.41, 6.345, 6.054], [3.767, 7.134, 9.935], [6.736, 7.254, 5.744], [9.494, 10.189, 9.24], [0.376, 8.959, 7.795], [8.032, 5.595, 8.045], [9.531, 3.603, 8.605], [0.558, 3.048, 8.627], [3.46, 4.846, 8.626], [6.916, 9.828, 6.343], [4.891, 4.229, 16.747], [7.598, 8.322, 12.329], [0.179, 8.973, 6.196], [4.008, 6.889, 5.36], [3.392, 2.081, 8.648], [5.607, 4.732, 5.73], [1.975, 0.986, 12.846], [7.649, 8.38, 6.535], [3.836, 6.4, 8.503], [9.908, 4.815, 6.225], [5.872, 1.86, 6.081], [3.478, 7.559, 14.444], [5.21, 6.528, 7.652], [1.001, 7.973, 9.874], [10.527, 7.095, 10.839], [7.77, 8.082, 8.145], [6.404, 7.509, 11.602], [9.203, 6.861, 10.006], [9.162, 8.438, 5.898], [3.307, 0.58, 8.025], [7.893, 6.807, 9.094], [4.421, 6.393, 15.008], [8.636, 0.486, 17.311], [0.934, 4.253, 6.119], [0.429, 1.422, 12.439], [4.21, 3.451, 8.911], [8.274, 0.695, 9.482], [5.716, 6.348, 12.453], [0.644, 9.581, 9.265], [6.001, 10.33, 11.439], [0.987, 2.714, 5.498], [4.508, 3.475, 10.526], [1.383, 4.032, 7.648], [1.86, 5.415, 5.486], [4.829, 0.07, 7.774], [0.925, 2.764, 10.15], [4.88, 2.845, 12.992], [2.594, 0.757, 6.57], [7.766, 3.491, 6.566], [0.83, 10.107, 10.823], [0.278, 0.039, 5.69], [2.464, 6.873, 5.956], [5.948, 0.19, 12.982], [0.528, 1.597, 7.879], [0.782, 4.768, 12.418], [1.073, 1.298, 6.349], [3.987, 0.412, 16.262], [10.222, 5.966, 19.154], [9.633, 0.479, 15.504], [2.765, 8.807, 24.844], [1.294, 8.81, 23.451], [7.506, 7.038, 18.052], [9.265, 8.818, 23.243], [2.767, 1.805, 24.844], [8.161, 8.924, 17.592], [5.522, 10.576, 21.649], [3.651, 2.613, 20.23], [1.619, 10.558, 25.265], [0.569, 5.745, 16.604], [2.766, 5.303, 24.842], [10.683, 3.556, 23.728], [8.163, 4.217, 20.466], [8.02, 5.309, 24.828], [4.064, 7.056, 25.214], [5.429, 7.058, 23.738], [5.652, 1.688, 20.42], [4.063, 10.556, 25.219], [5.555, 3.588, 21.61], [8.532, 0.489, 13.695], [4.165, 9.002, 14.664], [9.266, 1.808, 23.246], [9.584, 3.675, 17.427], [1.298, 5.306, 23.445], [5.427, 10.557, 23.741], [3.824, 3.932, 18.545], [10.016, 2.382, 15.116], [5.802, 10.506, 19.18], [2.286, 1.374, 14.394], [4.011, 8.811, 23.258], [0.605, 8.943, 19.529], [2.509, 4.899, 20.019], [10.673, 3.602, 21.576], [5.413, 5.244, 19.302], [6.541, 8.809, 23.445], [5.43, 3.556, 23.738], [6.496, 5.286, 20.95], [10.654, 1.577, 19.462], [6.543, 1.806, 23.452], [3.263, 5.921, 17.78], [10.684, 7.058, 23.727], [9.038, 5.68, 17.431], [9.316, 7.061, 25.196], [6.873, 10.555, 25.263], [8.018, 8.809, 24.83], [9.269, 5.31, 23.243], [9.691, 8.712, 20.979], [1.619, 3.558, 25.265], [9.314, 10.56, 25.206], [4.015, 1.804, 23.258], [4.749, 8.067, 18.968], [9.64, 5.447, 20.993], [9.917, 7.934, 17.186], [8.021, 1.806, 24.834], [10.681, 10.56, 23.731], [4.063, 3.553, 25.214], [1.244, 0.132, 18.629], [9.489, 1.908, 20.979], [6.543, 5.309, 23.444], [6.874, 3.561, 25.259], [1.622, 7.055, 25.259], [10.712, 7.083, 21.636], [9.314, 3.559, 25.199], [2.27, 9.931, 15.376], [4.015, 5.304, 23.258], [4.346, 9.808, 17.997], [1.297, 1.809, 23.449], [6.875, 7.059, 25.258], [8.324, 9.176, 15.49], [10.014, 3.772, 12.082], [7.63, 2.583, 17.672], [1.54, 7.044, 18.185], [2.013, 7.805, 15.141], [6.123, 9.031, 16.89], [4.299, 2.532, 15.564], [7.674, 1.709, 20.205], [6.07, 8.728, 20.598], [5.146, 1.012, 10.748], [8.963, 1.786, 10.569], [8.234, 9.163, 19.684], [0.912, 0.464, 16.641], [6.325, 10.098, 14.987], [10.164, 10.578, 21.612], [10.199, 7.293, 14.841], [4.085, 5.02, 13.032], [5.546, 6.285, 17.285], [3.027, 4.022, 14.787], [2.756, 3.789, 21.606], [0.268, 9.667, 14.462], [6.455, 1.648, 15.819], [5.466, 6.937, 21.623], [8.66, 6.189, 15.48], [3.126, 7.19, 12.87], [2.864, 8.671, 11.156], [9.365, 9.853, 12.279], [7.272, 4.644, 17.339], [5.542, 2.571, 18.568], [2.612, 2.953, 17.266], [0.921, 3.659, 15.888], [5.339, 8.829, 11.244], [3.074, 0.321, 19.171], [2.93, 1.588, 11.716], [2.444, 9.015, 17.376], [0.515, 5.38, 13.88], [0.816, 5.754, 11.125]]}, "run_times": ["melt and quench of 2 cells with the learned potential PET-MAD, 64 runs (180 atoms): 2,544 to 5,465 s each on 4 vCPUs (AMD EPYC, Intel Xeon).", "r²SCAN relaxation, 127 runs (180 atoms): 558 to 12,392 s each on 16 vCPUs (AMD EPYC, Intel Xeon).", "HSE06 single point, 4 runs (180 atoms): 775 to 987 s each on 16 vCPUs (AMD EPYC, Intel Xeon)."]}